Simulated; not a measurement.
{"formula": "BaHfSe3", "space_group": "C222_1", "property": "electric field gradients and quadrupole couplings", "method": {"name": "r²SCAN+rVV10", "program": "dft", "known_error": "In our tests on 74 crystals, 83 quadrupole couplings of various elements lay typically 10% from the measured ones, and within 25% four times in five, though small ones can be far off."}, "notes": ["The gradients are for atoms at rest. Vzz is the tensor's principal value of largest size. A coupling is the size of eQVzz/h, for the isotope's tabulated quadrupole moment Q (Stone, IAEA, INDC(NDS)-0833, 2021). A site's number counts its element's sites in the structure's order.", "Spin–orbit coupling is left out, which can move the gradients at and beside Hf. In our tests it moved some heavy elements' by next to nothing, and Bi's in Bi₂Se₃ by over half."], "caution": "Some of these results are doubtful; see the notes after them.", "structure": {"cell": {"a": 7.151, "b": 12.384, "c": 6.319}, "sites": [["Ba", "4b", 0, 0.1671, 0.25], ["Hf", "4a", 0.5109, 0, 0], ["Se", "4b", 0, 0.6721, 0.25], ["Se", "8c", 0.2415, 0.0861, 0.7553]], "relaxed_in": "r²SCAN+rVV10", "starting_structure": "a calculated one from the Alexandria database"}, "values": {"sites": {"Ba": {"Vzz_1e21_V_per_m2": 5.29, "asymmetry": 0.0, "Vzz_axis": "along c", "isotope": "137Ba", "quadrupole_coupling_size_MHz": 30.2, "highest_NQR_line_MHz": 15.1}, "Hf": {"Vzz_1e21_V_per_m2": -13.2, "asymmetry": 0.03, "isotope": "177Hf", "quadrupole_coupling_size_MHz": 1079, "highest_NQR_line_MHz": 231}, "Se1": {"Vzz_1e21_V_per_m2": -3.68, "asymmetry": 0.3}, "Se2": {"Vzz_1e21_V_per_m2": 3.73, "asymmetry": 0.93}}}, "ground_state": {"method": "r²SCAN+rVV10", "program": "dft", "energy_above_hull_meV_per_atom": 61, "magnetic_order": "none"}, "notes_on_the_results": {"notes": ["Among the atoms of Ba, Vzz lies along 2 different directions.", "At Hf, Se1 and Se2, a coarser mesh of k-points may change the gradient by up to a quarter, or by 0.04 × 10²¹ V/m² where it is small.", "Where the asymmetry is near 1, Vzz's sign and axis say little.", "The remaining notes are on the crystal's structure and ground state.", "The crystal lies 61 meV per atom above another structure of this formula, one from our own calculations in space group Pnma.", "The ground state's bands, in r²SCAN+rVV10, touch or overlap only slightly, and that functional can close a real gap."]}, "run_times": {"this_property": ["r²SCAN+rVV10 single point with electric field gradients, 2 runs (10 atoms): 23 s (672 k-points) and 48 s (1,584 k-points) on 16 vCPUs (AMD EPYC)."]}}